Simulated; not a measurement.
{"formula": "C12H10CdN2O8", "space_group": "P2/c", "property": "point defect", "of": {"defect": "C vacancy", "site_is_one_of": [["C", "4g", 0.2555, 0.3874, 0.3465], ["C", "4g", 0.3155, 0.1327, 0.0033], ["C", "4g", 0.4042, 0.2921, 0.3996], ["C", "4g", 0.4191, 0.2116, 0.9226], ["C", "4g", 0.4377, 0.2908, 0.5297], ["C", "4g", 0.488, 0.2137, 0.1806]]}, "method": {"name": "HSE06 supercell at one k-point, with the atoms held where r²SCAN+rVV10 left them after a search in PBEsol, and corrected for its size", "program": "VASP 6.6.1, with our DFT code for the band gap and the permittivities, and pydefect 0.10.1 for the correction"}, "notes": ["Charges from +2 to −2 were calculated, in a supercell of 132 atoms whose images lie 11.0 Å apart. There, at one mean-value k-point, away from Γ, VASP relaxed 13 defect structures with PBEsol, and then, with r²SCAN+rVV10, the best at each charge that the defect held. A relaxation stops, often at its first step in the second functional, once it is predicted to gain under 4 meV more in the first or 8 meV in the second, and that gain is counted. One that runs out of steps may have up to 50 meV left. The size correction (after Kumagai and Oba) uses a static permittivity of 4.0 to 4.6 by axis. Of the six sites that C has, only three were calculated.", "Only the nearest neighbours are listed, so longer bonds may be left out.", "The remaining notes are on the crystal's structure and ground state.", "The gap in r²SCAN+rVV10 is typically 20 to 30% too narrow, by our tests."], "caution": "Some of these results are doubtful; see the notes after them.", "structure": {"cell": {"a": 8.299, "b": 7.274, "c": 10.585, "beta": 93.49}, "sites": [["N", "4g", 0.3508, 0.131, 0.1302], ["H", "4g", 0.0816, 0.2535, 0.5337], ["H", "4g", 0.1197, 0.1005, 0.6403], ["H", "4g", 0.2014, 0.071, 0.9725], ["H", "4g", 0.3559, 0.3565, 0.5916], ["H", "4g", 0.3853, 0.2082, 0.8222], ["Cd", "2e", 0, 0.5786, 0.25], ["C", "4g", 0.2555, 0.3874, 0.3465], ["C", "4g", 0.3155, 0.1327, 0.0033], ["C", "4g", 0.4042, 0.2921, 0.3996], ["C", "4g", 0.4191, 0.2116, 0.9226], ["C", "4g", 0.4377, 0.2908, 0.5297], ["C", "4g", 0.488, 0.2137, 0.1806], ["O", "4g", 0.0405, 0.1951, 0.6095], ["O", "4g", 0.1315, 0.388, 0.41], ["O", "4g", 0.253, 0.0512, 0.2042], ["O", "4g", 0.2604, 0.4717, 0.2428]], "relaxed_in": "r²SCAN+rVV10", "starting_structure": "a measured one from the Crystallography Open Database"}, "values": {"host_band_gap_eV": 3.53, "stable_charges": [0], "transition_levels": []}, "ground_state": {"method": "r²SCAN+rVV10", "program": "our DFT code", "energy_above_hull_meV_per_atom": 294, "magnetic_order": "none"}, "notes_on_the_results": {"notes": ["VASP then ran HSE06 on two of the defect's structures and on the perfect cell, with the atoms held. Those are the states that were stable in r²SCAN or might become so, and the hybrid hasn't tested any other charge. The valence-band top is the perfect cell's highest level, moved by r²SCAN's step from its k-point to the true top, and the gap of 3.5 eV is HSE06's by our DFT code.", "The defect is neutral at every Fermi level, with no level found in the gap. No positive state was found to be stable in the gap. No negative state was found to be stable in the gap (though the crossing (0/−1) lies only 0.16 eV inside the conduction band).", "Counting from the valence-band top, the study from r²SCAN+rVV10's energies, in the same gap, has no level in the gap.", "At a charge of 0, one H atom nearby moves 1.9 Å, into the empty site, and then has 1 C at 1.10 Å, while 2 other H atoms move 1.0 to 1.3 Å, and 3 atoms have between them formed 1 C–H bond of 1.10 Å and 1 C–C bond of 1.49 Å.", "It didn't settle on every site, so a lower one may have been missed.", "HSE06 often makes so wide a gap too narrow, by a few tenths of an eV or, in the widest, by over 2 eV, so levels may lie further from one edge or both than is given, and one just inside the true gap may be missed.", "The remaining notes are on the crystal's structure and ground state.", "Its volume ends 6% smaller than in the measured structure from which it began. The calculation leaves out thermal and zero-point expansion."], "on_the_method": {"known_error": "This sort of defect wasn't checked systematically, but donors' levels deeper than 0.1 eV were 0.3 eV from measured ones on average, and anion vacancies' 0.5 eV."}}, "run_times": {"this_property": ["Our DFT code, r²SCAN single point, 2 runs (66 atoms): 14 s (18 k-points) and 15 s (75 k-points) on 16 vCPUs (AMD EPYC).", "Our DFT code, r²SCAN single point with band energies, 4 runs (66 atoms): from 11 s (18 k-points, bands at 10 k-points) to 20 s (18 k-points, bands at 46 k-points) on 16 vCPUs, summing to 62 s.", "Our DFT code, HSE06 single point with band energies (66 atoms, 18 k-points, bands at 3 k-points): 5.5 min on 32 vCPUs (Intel Xeon).", "Our DFT code, r²SCAN DFPT Γ-point phonons, permittivity and Born charges with their ground state (66 atoms, 24 k-points, further k-points of its own for the field's response): 4.6 min on 16 vCPUs (Intel Xeon).", "pydefect, finite-size charge corrections, 12 runs: 2 to 4 s each on 4 vCPUs, summing to 33 s.", "Its runs, timed or not, include those on the perfect crystal, and the semilocal search for the defect's structures."]}}